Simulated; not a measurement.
{"formula": "RaSrCrAmO6", "space_group": "C2/c", "property": "band gap", "method": {"name": "HSE06, without phonons or spin–orbit coupling", "program": "our DFT code", "known_error": "We have no test on such magnets, and in our tests on four magnetic dioxides of actinides HSE06 missed the measured gap by 0.3 eV on average."}, "notes": ["The least direct gap is taken within one spin.", "With americium this gap may depend on the code: in our one test, of its diiodide, VASP's was 0.4 eV narrower than our DFT code's.", "Spin–orbit coupling, which is left out, splits a partly filled f shell, and may change this gap markedly.", "Coordinates of k are in the reciprocal axes of the conventional cell.", "The remaining notes are on the crystal's structure and ground state.", "Nearly all the compounds of Am and Ra from which the hull is built are copies of like elements' compounds, so a missing competing phase is likelier than usual.", "A partly filled 5f shell has several states in r²SCAN, and a calculation can end in one that is up to 0.1 eV per atom above the lowest, with another gap and another ranking of the magnetic orders. In our tests against measurement, r²SCAN bound trivalent americium too weakly, by about 0.8 eV for each Am atom, and tetravalent by 0.4. So it can make americium divalent where it really isn't.", "The ground state's moments on americium are the spins alone, without the orbital moments that spin–orbit coupling brings. In trivalent americium, the usual kind, the orbital moment cancels the spin, so americium may really have no moment.", "r²SCAN puts the filled 5f levels of americium too high and the empty ones too low, so the real gap may be much wider than r²SCAN's, as it was by 1.5 to 2 eV in our tests of three dioxides.", "r²SCAN+U can choose the wrong magnetic order, or give one to a crystal that really has none."], "values": {"band_gap_eV": 1.92, "gap_type": "between opposite spins", "valence_top_at": "zone-boundary point k = (0, 1, 0)", "conduction_bottom_at": "zone-boundary point k = (0.5, 0.5, −0.5)", "least_direct_gap_eV": 2.34, "least_direct_gap_at": "zone-boundary point k = (0.5, 0.5, −0.5)", "band_gap_with_spin_orbit_eV": null, "sizes_of_the_largest_moments_within_atomic_spheres_μB": {"Am": 3.93, "Cr": 2.49}}, "structure": {"cell": {"a": 8.25, "b": 8.263, "c": 8.219, "beta": 90.05}, "sites": [["Ra", "4e", 0, 0.0007, 0.25], ["Sr", "4e", 0, 0.5037, 0.25], ["Cr", "4c", 0.25, 0.25, 0], ["Am", "4d", 0.25, 0.25, 0.5], ["O", "8f", 0.0067, 0.2589, 0.0147], ["O", "8f", 0.2343, 0.2552, 0.7568], ["O", "8f", 0.2451, 0.4934, 0.9997]], "relaxed_in": "r²SCAN+U (U = 1 eV on Cr)", "starting_structure": "a guess, made by putting other elements into another crystal's structure, with its cell estimated from like compounds, by learned potentials and a fit to DFT's volumes"}, "ground_state": {"method": "r²SCAN+U", "program": "our DFT code", "energy_above_hull_meV_per_atom": 69, "band_gap_eV": 0.75, "band_gap_with_spin_orbit_eV": 0.77, "magnetic_order": "ferrimagnetic"}, "notes_on_the_results": {"notes": ["The valence top is in the minority spin, and the conduction bottom in the other.", "HSE06 with spin–orbit coupling isn't set up here for magnets. The change that the coupling makes in r²SCAN+U would leave a gap of 1.94 eV, but what it does to this partly filled shell there needn't hold in HSE06.", "The remaining notes are on the crystal's structure and ground state.", "The crystal's relaxation began in space group P-1 with 20 atoms in the primitive cell, and ended within 0.03 Å of the higher symmetry of space group C2/c.", "Against the structure on which the magnetic orders were first compared, the lowest one's relaxation shifts atoms by up to 0.13 Å."]}, "run_times": {"this_property": ["Our DFT code, HSE06 single point with band energies, 2 runs (20 atoms, 24 k-points, bands at 8 k-points, spin-polarised): 10 to 11 min each on 32 vCPUs (Intel Xeon).", "Our DFT code, PBEsol+U single point, 2 runs (20 atoms, 8 k-points, spin-polarised): 36 to 50 s each on 4 vCPUs (Intel Xeon).", "Our DFT code, PBEsol+U search for the lowest filling of the orbitals (20 atoms, 8 k-points, spin-polarised, light settings): 2.1 min on 4 vCPUs (Intel Xeon).", "Together these used 12 vCPU-hours."]}}